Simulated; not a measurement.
{"formula": "FrLi2H3", "space_group": "Cmcm", "property": "relaxed structure and formation energy", "method": {"name": "r²SCAN", "program": "dft", "known_error": "On compounds other than oxides and halides in our tests, it missed measured formation enthalpies by 0.06 eV per atom and volumes by 1.6% on average."}, "notes": ["A learned potential took the relaxation's first steps, and DFT finished it. No distortion of lower symmetry was looked for, except any that an order of spins or orbitals brings, so the crystal may be unstable against one.", "The values with spin–orbit coupling rest on a further run, with no atom moved. All the others leave it out.", "The hull is built from a list of measured and predicted phases of these elements, in the same method. Most of those were relaxed by a learned potential and then loosely by DFT, which in a few left the potential's cell as it was.", "The formation energy leaves out zero-point energy, which matters with so much hydrogen.", "A label such as H1 counts that element's sites, in the structure's order.", "The formation energy is relative to bcc Fr (a calculated form, as the solid has never been made), bcc Li and H₂ molecules.", "Our list of phases has no other structure of this formula, so none was compared.", "Nearly all the compounds of Fr from which the hull is built are copies of like elements' compounds, so a missing competing phase is likelier than usual.", "Francium has no stable isotope, so this crystal is radioactive.", "The gap in r²SCAN is typically 20 to 30% too narrow, by our tests."], "structure": {"cell": {"a": 8.444, "b": 10.829, "c": 4.995}, "sites": [["Fr", "4c", 0, 0.1811, 0.25], ["Li", "8e", 0.3474, 0, 0], ["H", "4c", 0, 0.5679, 0.25], ["H", "8g", 0.237, 0.9132, 0.25]], "relaxed_in": "r²SCAN", "before_relaxation": {"source": "a guess, made by putting other elements into another crystal's structure, with its cell estimated from like compounds, by learned potentials and a fit to DFT's volumes", "space_group": "Cmcm", "cell": {"a": 8.37, "b": 10.624, "c": 4.995}, "sites": [["Fr", "4c", 0, 0.1805, 0.25], ["Li", "8e", 0.3455, 0, 0], ["H", "4c", 0, 0.5728, 0.25], ["H", "8g", 0.2334, 0.9107, 0.25]]}}, "values": {"formation_energy_eV_per_atom": -0.344, "energy_above_hull_meV_per_atom": 31, "band_gap_eV": 3.75, "gap_is_direct": false, "least_direct_gap_eV": 3.76, "density_g_per_cm3": 3.49, "volume_Å3_per_atom": 19.03, "magnetic_order": "none", "formation_energy_with_spin_orbit_eV_per_atom": -0.345, "band_gap_with_spin_orbit_eV": 3.73, "least_direct_gap_with_spin_orbit_eV": 3.73, "dimensions_of_bonding": 3, "is_polar": false, "nearest_neighbours_Å": {"Li–H": 1.82, "Fr–H": 3.35}, "neighbours": {"Fr": "10 H at 3.35 to 3.69 Å", "Li": "4 H (2 at 1.82 and 2 at 1.94 Å) [LiH₄, with angles of 95, 97, 118 and 126°]", "H1": "4 Li at 1.94 Å and 2 Fr at 3.69 Å", "H2": "2 Li at 1.82 Å (87° apart) and 4 Fr (1 at 3.35, 2 at 3.36 and 1 at 3.52 Å)"}, "shortest_distances_of_other_pairs_Å": {"Li–Li": 2.5, "Fr–Li": 3.74}, "lowest_mixture_of_other_formulas": [{"formula": "LiH", "space_group": "Fm-3m", "share_of_atoms": 0.667, "formation_energy_eV_per_atom": -0.468, "structure_is_from": "the Materials Project"}, {"formula": "FrH", "space_group": "Fm-3m", "share_of_atoms": 0.333, "formation_energy_eV_per_atom": -0.188, "structure_is_by_analogy": true}], "energy_above_that_mixture_meV_per_atom": 31}, "notes_on_the_results": {"notes": ["Through its 4 H, Li shares edges with 3 Li, and corners with 2 Li (Li–H–Li 135°). That count leaves out Fr.", "The relaxed crystal is itself among the listed phases, one built by analogy with a form of CsLi₂H₃.", "No moments survive from a start with parallel spins.", "The band gap is indirect, from a point near k = (0.28, 0.45, 0) to a point near k = (0, 1, 0.48). The least direct gap lies at a point near k = (0, 1, 0.49). Here k is in the reciprocal axes of the conventional cell."]}, "run_times": {"relaxation_and_ground_state": ["The learned potential PET-MAD, first guess at the structure, which DFT may not use (12 atoms): 13 s on 4 vCPUs (AMD EPYC).", "r²SCAN single point, 3 runs (12 atoms): from 7 s (192 k-points) to 39 s (48 k-points, spin-polarised) on 4 vCPUs (Intel Xeon), summing to 57 s.", "r²SCAN relaxation (12 atoms, 48 k-points, 7 steps): 37 s on 4 vCPUs (Intel Xeon).", "r²SCAN single point with band energies, 2 runs (12 atoms, 48 k-points): 19 s (bands at 25 k-points) and 26 s (bands at 65 k-points) on 4 vCPUs (Intel Xeon).", "r²SCAN+SOC single point with band energies (12 atoms, 32 k-points, bands at 14 k-points): 23 s on 16 vCPUs (Intel Xeon).", "Together these used 16 vCPU-minutes."]}}